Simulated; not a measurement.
{"formula": "LaO2", "space_group": "P-1", "property": "band gap", "method": {"name": "HSE06, without phonons or spin–orbit coupling", "program": "dft", "known_error": "We have no test on such magnets, and in our tests on 44 magnetic insulators of 3d metals HSE06 missed the measured gap by 0.7 eV on average."}, "notes": ["The least direct gap is taken within one spin.", "Coordinates of k are in the reciprocal axes of the conventional cell.", "The remaining notes are on the crystal's structure and ground state.", "r²SCAN can choose the wrong magnetic order, or give one to a crystal that really has none."], "caution": "The crystal's structure or ground state is in some doubt; see the notes after the results.", "values": {"band_gap_eV": 2.29, "gap_type": "indirect", "valence_top_at": "zone-boundary point k = (0.5, 0, 0.5)", "conduction_bottom_at": "zone-boundary point k = (0.5, −0.5, 0)", "least_direct_gap_eV": 2.47, "least_direct_gap_at": "zone-boundary point k = (0.5, 0, 0.5)", "sizes_of_the_largest_moments_within_atomic_spheres_μB": {"O": 0.31}}, "structure": {"cell": {"a": 3.952, "b": 6.009, "c": 7.028, "alpha": 67.08, "beta": 74.56, "gamma": 88.49}, "sites": [["La", "1a", 0, 0, 0], ["La", "2i", 0.3592, 0.4173, 0.2987], ["O", "2i", 0.1306, 0.96, 0.5447], ["O", "2i", 0.159, 0.3787, 0.6793], ["O", "2i", 0.4868, 0.2302, 0.0439]], "relaxed_in": "r²SCAN", "starting_structure": "a calculated one from the Alexandria database"}, "ground_state": {"method": "r²SCAN", "program": "dft", "energy_above_hull_meV_per_atom": 70, "band_gap_eV": 0.85, "magnetic_order": "ferromagnetic", "kind_of_order_is_decided_in_this_method": false}, "notes_on_the_results": {"notes": ["Both edges belong to the minority spin.", "The remaining notes are on the crystal's structure and ground state.", "The crystal lies 70 meV per atom above another structure of this formula, one built by analogy with a form of NdO₂, in space group C2/m.", "The magnetic order is undecided, since the lowest states are too close to rank with confidence.", "The gap depends on the order: in r²SCAN and on the same k-points, another state, with opposed spins and no net moment, has a gap that is 0.08 eV wider."]}, "run_times": {"this_property": ["HSE06 single point with band energies (9 atoms, 54 k-points, bands at 10 k-points, spin-polarised): 40 s on 16 vCPUs (AMD EPYC)."]}}